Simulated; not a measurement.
{"property": "cleavage", "host": "PtAl2", "host_structure": "fluorite-type", "plane": "(1 1 0)", "series": ["The cleavage of fluorite-type PtAl2", "The cleavage of fluorite-type crystals on (1 1 0)"], "definition": "The work of separation is the energy to part the crystal at a cut, per unit area, and so is the sum of the two new faces' energies. The rigid one moves the two sides apart with no atom relaxed, and the traction is its slope with the opening. The cut is the one with the lowest relaxed work that was found in the plane's own cell, and the lowest work also counts any wider cell that was searched. Griffith's toughness is the stress intensity at which a sharp mode-I crack on this plane releases the lowest work, by anisotropic elasticity in plane strain. It is given as a range over the directions of the crack's front. It leaves out lattice trapping and plastic flow, so a ductile metal's real toughness is far higher. The z axis is the plane's normal, so a slab's upper face is (1 1 0).", "method": "r²SCAN in VASP 6.6.1 (a patched build), on 24 atoms that are 16.7 Å thick, in a cell of 4.17 × 5.90 Å, with about 12.5 Å of vacuum once they're apart. The learned potential PET-MAD ranked 3 cuts of the plane's own cell, and searched the lowest for other forms, in 148 relaxations from shakes and bursts of heat. It searched 3 doubled cells likewise, for reconstructions and stepped cuts, in 1000 more. r²SCAN then relaxed the starts that are listed, and every value and structure here is DFT's. No atom was added or removed, and a reconstruction of a longer period would be missed. Proposed forms in which a layer peels off were left out, since in a metastable crystal they begin another phase. So were clean faces on which the search's heat or hard shakes had put an atom on another element's site, or sunk one metal below another, which takes diffusion. The slab's middle, with 6 of its atoms, was held as in the crystal. The rest was relaxed on 32 k-points, and the energy is on 80 k-points, with Methfessel–Paxton smearing of 0.2 eV and, where its faces differ, a dipole correction. A relaxation had that only if the slab has a gap and its two vacuum levels differ by over 1 eV. The closed cell has the same points in the plane, and its cut was opened by lengthening its third vector, with fewer points along that as it opens, which can move the curve's tail by up to 3% of the work. All values are from plane waves to 600 eV and the PAW datasets Pt_sv_GW and Al. Stresses were corrected for the basis's Pulay stress. Moments, parallel on each face, were tried on any d elements among the atoms that lose bonds. A magnetic state is given if it's over 4 meV lower, so where moments are just setting in, a traction can be too high by a few per cent of the peak. PBEsol, RPBE and r²SCAN+rVV10 repeated the key energies, and the traction at r²SCAN's peak, as single points on its structures, strained to their own lattices, but for r²SCAN+rVV10, which is on r²SCAN's. The other functionals had the starting moments of r²SCAN's magnetic states, and tried no others. Bader's charges are from critic2. Neighbours are listed out to 3.12 Å, or to 1.22 times the nearest one's distance if that is more, and gaps are those on the k-mesh. There is no spin–orbit coupling, zero-point motion or temperature.", "known_errors": "The main method missed its check against published measurements, most of them taken from abstracts or at second hand: Griffith's toughness was off by 64% (1.3 MPa√m) at the median of 12 measured planes of metallic crystals, and too low in 9, as plastic flow adds to the real one, and the order was right in 60% of the pairs whose measurements differ by over 30%. The plane of lowest toughness was one that is seen to cleave most readily in 36 of 47 crystals. In a sample of planes, a finer k-mesh or a thicker slab moved the work by under 1%, but by 3% where a face reconstructs deeply. Single points in a second code, our DFT code, on the same structures gave most works within 2%, and all within about 4%. With dispersion a slab still attracts its images: twice the vacuum raised such functionals' works by up to 0.013 J/m², which is 3% of a layered crystal's. A harder search of the wider cells was then added wherever a wider form competes, except in metallic elements, but such a plane may have a still lower one. The traction is that of the cut of the lowest rigid work, and on the learned potential another cut's peak is over 10% lower in 4% of planes.", "rigid_work_of_separation_J_per_m2": {"r2SCAN": 3.09, "PBEsol": 3.11, "RPBE": 2.48, "r2SCAN+rVV10": 3.47}, "relaxed_work_of_separation_J_per_m2": {"r2SCAN": 2.98, "PBEsol": 3.02, "RPBE": 2.4, "r2SCAN+rVV10": 3.36}, "agreement_on_the_lowest_work": "The methods span 0.96 J/m², or 33% of their mean size.", "peak_traction_GPa": {"r2SCAN": 20.8, "PBEsol": 20.4, "RPBE": 17.6, "r2SCAN+rVV10": 21.6}, "agreement_on_the_traction": "The methods span 4 GPa, or 20% of their mean size.", "opening_at_the_peak_r2SCAN_ang": 0.6, "Griffith_toughness_r2SCAN_MPa_sqrt_m": [0.63, 0.65], "stiffness_along_the_normal_r2SCAN_GPa": 205, "cut": {"bonds_broken_in_the_cell": "4 Pt–Al of 2.55 Å, 4 Al–Al of 2.95 Å", "outermost_atoms": "1 Pt + 2 Al on both faces", "gap_between_its_atomic_planes_ang": 2.09, "bonds_broken_per_nm2": 32.5, "rigid_work_per_broken_bond_r2SCAN_eV": 0.59}, "perfect_crystal_r2SCAN": {"space_group": "Fm-3m (225)", "conventional_cell_to_which_the_indices_refer": {"a_ang": 5.899}, "atoms": [{"element": "Pt", "neighbours_ang": "8 Al at 2.554", "bader_charge_e": -3.86}, {"element": "Al", "neighbours_ang": "4 Pt at 2.554, 6 Al at 2.949", "bader_charge_e": 1.93}]}, "rigid_opening_r2SCAN": {"columns": ["opening_ang", "energy_J_per_m2", "traction_GPa"], "rows": ["0 | 0.0 | 0.16", "0.15 | 0.092 | 11.1", "0.3 | 0.31 | 17.3", "0.45 | 0.595 | 20.2", "0.6 | 0.904 | 20.8", "0.8 | 1.314 | 19.4", "1.05 | 1.763 | 16.4", "1.4 | 2.25 | 11.7", "1.9 | 2.697 | 6.29", "2.6 | 2.953 | 1.95", "3.6 | 3.055 | 0.5", "apart | 3.087 | –"]}, "starts_on_the_coarser_mesh_r2SCAN": [{"start": "the rigid cut", "work_J_per_m2": 2.98, "ended": "as the one given"}, {"start": "the rigid cut", "cut": {"bonds_broken_in_the_cell": "6 Pt–Al of 2.55 Å, 6 Al–Al of 2.95 Å", "outermost_atoms": "1 Al on the upper face and 1 Pt + 1 Al on the lower", "shape": "it shares one atomic plane's atoms between the sides"}, "work_J_per_m2": 3.65}, {"start": "the rigid cut", "cut": {"bonds_broken_in_the_cell": "8 Pt–Al of 2.55 Å, 4 Al–Al of 2.95 Å", "outermost_atoms": "2 Al on the upper face and 1 Pt on the lower", "shape": "it shares one atomic plane's atoms between the sides"}, "work_J_per_m2": 5.22}, {"start": "the potential's lowest", "cut": {"bonds_broken_in_the_cell": "8 Pt–Al of 2.55 Å, 4 Al–Al of 2.95 Å", "outermost_atoms": "2 Al on the upper face and 1 Pt on the lower", "shape": "it shares one atomic plane's atoms between the sides"}, "work_J_per_m2": 3.88}, {"start": "a shake of the best", "work_J_per_m2": 2.98}, {"start": "the potential's lowest", "cells": 2, "cut": "another, which is stepped", "work_J_per_m2": 3.11}], "relaxed_slab_r2SCAN": {"work_function_eV": 4.6, "outermost_atoms_of_either_face": [{"element": "Pt", "depth_ang": 0.0, "moved_outwards_ang": -0.06, "moved_sideways_ang": 0.0, "neighbours_ang": "2 Al at 2.498, 4 Al at 2.511", "bader_charge_e": -3.12}, {"element": "Al", "depth_ang": 0.01, "moved_outwards_ang": -0.08, "moved_sideways_ang": 0.08, "neighbours_ang": "1 Pt at 2.500, 2 Pt at 2.511, 1 Al at 2.796, 2 Al at 2.900, 1 Al at 3.103", "bader_charge_e": 1.59}, {"element": "Pt", "depth_ang": 1.97, "moved_outwards_ang": 0.05, "moved_sideways_ang": 0.0, "neighbours_ang": "2 Al at 2.500, 4 Al at 2.564, 2 Al at 2.580", "bader_charge_e": -3.92}, {"element": "Al", "depth_ang": 2.03, "moved_outwards_ang": -0.01, "moved_sideways_ang": 0.02, "neighbours_ang": "1 Pt at 2.498, 1 Pt at 2.530, 2 Pt at 2.564, 2 Al at 2.900, 1 Al at 2.917, 2 Al at 2.941, 1 Al at 2.982", "bader_charge_e": 1.97}], "structure": {"cell_ang": [[4.171, 0.0, 0.0], [0.0, 5.899, 0.0], [0.0, 0.0, 27.1]], "atoms_ang": ["Pt 4.171 5.899 6.314", "Al 2.086 1.398 6.328", "Al -2.086 -7.297 6.328", "Pt 6.257 8.848 8.289", "Al 4.171 4.440 8.342", "Al 0.000 -4.440 8.342", "Pt 8.342 11.798 10.410", "Al 6.257 7.389 10.415", "Al 2.086 -1.490 10.415", "Pt 10.428 14.747 12.507", "Al 8.342 10.323 12.507", "Al 4.171 1.475 12.507", "Pt 12.514 17.697 14.592", "Al 10.428 13.273 14.592", "Al 6.257 4.424 14.592", "Pt 14.599 20.646 16.690", "Al 12.514 16.237 16.684", "Al 8.342 7.359 16.684", "Pt 16.685 23.596 18.811", "Al 14.599 19.188 18.757", "Al 10.428 10.307 18.757", "Pt 18.770 26.545 20.785", "Al 16.685 22.044 20.771", "Al 12.514 13.350 20.771"]}}, "run_times": ["r²SCAN relaxation of the crystal, in VASP (3 atoms): 270 s on 16 vCPUs (AMD EPYC).", "a search of cuts and their faces on the learned potential PET-MAD (24 atoms): 407 s on 16 vCPUs (AMD EPYC).", "r²SCAN relaxation of a slab, in VASP, 6 runs (24 to 48 atoms): 545 to 2,610 s each on 32 vCPUs (AMD EPYC, Intel Xeon).", "r²SCAN trial of moments, in VASP (24 atoms): 786 s on 32 vCPUs (AMD EPYC).", "r²SCAN relaxation of a slab, from a shake, in VASP (24 atoms): 491 s on 32 vCPUs (AMD EPYC).", "r²SCAN single point of a slab, in VASP, 5 runs (24 atoms): 209 to 914 s each on 32 vCPUs (AMD EPYC, Intel Xeon).", "r²SCAN single point of the closed cell, in VASP (24 atoms): 336 s on 32 vCPUs (AMD EPYC).", "r²SCAN single point of a partly opened cut, in VASP, 10 runs (24 atoms): 310 to 569 s each on 32 vCPUs (AMD EPYC, Intel Xeon).", "PBEsol relaxation of the crystal, in VASP (3 atoms): 20 s on 16 vCPUs (Intel Xeon).", "PBEsol single point of the closed cell, in VASP (24 atoms): 173 s on 32 vCPUs (AMD EPYC).", "PBEsol single point of a slab, in VASP, 2 runs (24 atoms): 277 to 330 s each on 32 vCPUs (AMD EPYC, Intel Xeon).", "PBEsol single point of a partly opened cut, in VASP (24 atoms): 145 s on 32 vCPUs (Intel Xeon).", "RPBE relaxation of the crystal, in VASP (3 atoms): 33 s on 16 vCPUs (AMD EPYC).", "RPBE single point of the closed cell, in VASP (24 atoms): 171 s on 32 vCPUs (AMD EPYC).", "RPBE single point of a slab, in VASP, 2 runs (24 atoms): 274 to 287 s each on 32 vCPUs (AMD EPYC, Intel Xeon).", "RPBE single point of a partly opened cut, in VASP (24 atoms): 163 s on 32 vCPUs (AMD EPYC).", "r²SCAN+rVV10 single point of the closed cell, in VASP (24 atoms): 471 s on 32 vCPUs (Intel Xeon).", "r²SCAN+rVV10 single point of a slab, in VASP, 2 runs (24 atoms): 410 to 549 s each on 32 vCPUs (AMD EPYC, Intel Xeon).", "r²SCAN+rVV10 single point of a partly opened cut, in VASP (24 atoms): 360 s on 32 vCPUs (AMD EPYC).", "a search of faces in a wider cell on the learned potential PET-MAD, 6 runs (48 atoms): 316 to 1,284 s each on 16 vCPUs (AMD EPYC, Intel Xeon).", "r²SCAN phonons and stiffness of the unstrained crystal, in VASP (24 atoms): 1,418 s on 32 vCPUs (AMD EPYC)."]}